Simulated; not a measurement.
{"property": "core-level binding energies and their shifts (XPS)", "surface": "hydroxylated anatase TiO₂(001), with 4.7 terminal OH per nm²", "species": "What this step leaves on the surface.", "step": "Co-reactant's ligand exchange, on hydroxylated anatase TiO₂(001), with 4.7 terminal OH per nm²: first Ti(OiPr)₄ binds at O–H and loses OiPr as iPrOH; and in this step H₂O replaces the grafted group's OiPr with OH, releasing iPrOH", "equation": "O–Ti(OiPr)₃* + H₂O → O–Ti(OH)(OiPr)₂* + iPrOH", "notation": "A star marks what is bound to the surface. The atoms before a grafted atom count the surface's hydrogens that its ligands have taken, and it may be bonded to more. OiPr is isopropoxo.", "molecules": ["Ti(OiPr)₄, tetraisopropoxotitanium (TTIP)", "H₂O, water", "iPrOH, isopropanol"], "structure_from": "r²SCAN+rVV10 in our DFT code relaxed it, after a search with a learned potential. In that functional the step's energy is -0.03 eV, where a negative one is downhill. That doesn't show that the step occurs, and the product may have lower forms.", "series": ["Core levels after a step on several surfaces: first Ti(OiPr)₄ binds at X–H and loses OiPr as iPrOH; and in this step H₂O replaces the grafted group's OiPr with OH, releasing iPrOH, changing the surface", "Core levels after a step on hydroxylated anatase TiO₂(001), with 4.7 terminal OH per nm²: first TiL₄ binds at O–H and loses L as HL; and in this step H₂O replaces the grafted group's L with OH, releasing HL, changing the ligand L", "Core levels after a step on hydroxylated anatase TiO₂(001), with 4.7 terminal OH per nm²: H₂O replaces one OiPr of grafted Ti(OiPr)₄, changing the number of ligands lost to the surface before"], "slab": "The slab was cut from the bulk crystal, with 4 trilayers, of which the lowest 2 are held. Split water has opened every third row of its Ti–O–Ti bridges, at places that were sought with the learned potential PET-MAD and ranked in r²SCAN+rVV10. Its back has the same ending, which is held too. Here its cell has 81 O, 37 Ti, 26 H and 6 C in all, on 1.28 nm², which makes 0.78 of the added species per nm². The spacing of the opened rows is this cell's, and the slab leaves out the real clean face's reconstruction. One OH in six gives no hydrogen bond.", "definition": "A binding energy is the energy that takes one electron out of that atom's core shell, with the other electrons relaxed and the nuclei held, as in the main line of an X-ray photoelectron spectrum (XPS). It counts from the clean face's vacuum level, with the substrate's own lines held where they are on the clean face, as spectra are aligned in practice. A measured spectrum counts from the sample's Fermi level, and so lies several eV lower, so it's the distances between the lines here, the substrate's included, that compare with one. A shift is this line less the other, so that a positive one is a higher binding energy. Its initial-state part is the change in the depth of the shell's Kohn–Sham level without a hole, and its final-state part is the rest, which is negative where the hole is better screened. Satellites, multiplets and vibrations are left out.", "method": "Plane-wave PAW DFT in VASP 6.6.1, in r²SCAN, HSE06 and PBEsol, all on that one structure, with a cutoff of 450 eV, real-space projectors, Gaussian smearing of 0.05 eV, a shifted 2×2 mesh, and the Coulomb kernel cut off across the vacuum. The PAW files are O, Ti_sv, H and C. Each energy is the difference of two self-consistent total energies, with and without the hole (ΔSCF). The hole is spherical and has no spin, and the rest of the core is frozen. The runs have no spin. The electron leaves the slab. Our own classical correction turns the thin slab, with a hole in every cell, into a thick solid with one hole. It treats the hole as a charge in a layered dielectric (after Komsa and Pasquarello, Phys. Rev. Lett. 110, 095505, 2013), whose permittivity is the slab's own answer to a field in r²SCAN. With a hole the bands' fillings are held, with few or no empty bands, so VASP's warnings of too few bands and of their order are expected. The energy is minimised until a step gains under 3 meV, or for at most 16 steps (twice, if those still gain over 30), in PBEsol from the ground state's orbitals, and then in each other functional from the last one's. That aims at the state which grows out of the ground state, though where the hole pulls an empty level down, electrons can drift into it. HSE06 took one point of that mesh, plus r²SCAN's change from there to the whole mesh. Charges are Bader's, from critic2, and count the hole's own. They're only a rough guide to a shift, since a hole makes its atom's basin swell, and the border between two atoms of one element moves easily. So a species' gain of Bader electrons overstates what the hole draws from the slab, most of all where its atom is bonded to the surface. A bond here is a distance within about 0.4 Å of the sum of two covalent radii.", "scale": "The calculation gives only differences, so each functional is made to match one measured line of each element, which no shift depends on: Ti 2p3/2 at 453.8 eV from the Fermi level in titanium (as given by the X-Ray Data Booklet), with HSE06 made to match r²SCAN on TiCl4 gas instead; O 1s at 539.9 eV in H2O gas (as given by Ozaki et al., 2016); C 1s at 290.84 eV in CH4 gas (as given by Wang and Chong, 2025). ", "known_errors": "Our lab check was on OH, water and small molecules on oxides, half of them on TiO₂. r²SCAN missed 14 measured shifts between two lines of one element in one sample by 0.30 eV on average, or 11% of their mean size (HSE06 by 0.31 eV and PBEsol by 0.29 eV), and by 1.1 at most, and had the right sign in 14 of the 14 of 0.2 eV or more. It missed 4 distances between lines of unlike elements by 0.34 eV on average, or 0.16% (HSE06 by 0.26 eV and PBEsol by 0.53 eV), and by 0.5 at most. That met our own marks. It had no case like this one, with such a species on this sort of substrate, so these values' errors may be larger. A transition metal's own line in a compound is less sure: r²SCAN missed 6 measured shifts of Ti, Cr, Fe and Co between gases by 0.45 eV on average, or 18% (HSE06 by 0.30 eV). The scale of Ti is set in a metallic crystal, and carries over to other materials less well. On such scales r²SCAN's binding energies of gases were off from measurements by -0.1 to +0.1 eV for Sn, -1.2 to -0.3 eV for Ti, -1.1 to -0.3 eV for Cr, +0.3 to +0.4 eV for Fe and +0.2 to +0.9 eV for Co (at most 0.3%), and no other element was tested. A distance between such a line and another element's has that error too, and shifts between like compounds should be surer. On the molecules by which we chose the PAW files, r²SCAN's shifts differed on average from those of all-electron PySCF, whose whole core relaxes, by 0.09 eV for Ti (3%; 3 molecules; 0.10 eV in the final-state part alone), 0.03 eV for O (2%; 8 molecules; 0.05 eV in the final-state part alone) and 0.05 eV for C (1%; 10 molecules; 0.03 eV in the final-state part alone). In tests on a few insulators and semiconductors, a line moved by 0.03 eV on average and 0.16 at most with the holes twice as far apart, at the same coverage (21 holes, in PBEsol); by 0.03 eV on average and 0.10 at most with a thicker slab (9 holes, in PBEsol); by 0.01 eV on average and 0.08 at most with a finer k-mesh (15 holes, in PBEsol); by 0.03 eV on average and 0.13 at most with a cutoff of 600 eV and exact projectors (9 holes, in r²SCAN). Between our thin slabs of one compound, the distance of the substrate's own lines from each other varies by up to about 0.4 eV (0.7 in SrTiO₃). No shift of a surface species from a free molecule was checked against measurements, and such a one also has the error of the face's vacuum level. The lines are for this coverage, and include the field of the species in the other cells. In three PBEsol tests outside metals, a quarter of the coverage moved a line by 0.14 to 0.37 eV, or 14 to 27% of the species' change to the vacuum level. A line also depends on its structure: bonds 0.02 Å shorter moved one molecule's Hf 4f by 0.22 eV.", "doubts_on_the_structure": ["Each line's atom is described by its bonds in the structure that was used."], "substrate": {"about": "Its own lines are of a hole on one atom near the clean slab's middle, which is only 5 Å under its outermost atoms, moved by their initial-state shifts to the mean of that element's atoms there.", "binding_energy_eV": {"Ti 2p3/2": {"r²SCAN": 463.5, "HSE06": 463.84, "PBEsol": 463.03}, "O 1s": {"r²SCAN": 535.65, "HSE06": 535.76, "PBEsol": 535.69}}, "standard_deviation_of_those_atoms'_levels_in_r²SCAN_eV": {"Ti": 0.06, "O": 0.12}, "electronic_permittivity_in_the_slab's_middle_in_r²SCAN": 5.7, "change_of_the_vacuum_level_from_the_clean_face's_in_r²SCAN_eV": -0.65}, "lines": [{"line": "Ti 2p3/2", "atom": "Ti1", "which_is": "Ti in C6H15O3Ti, bonded to 3 O, and to 2 O of the surface", "atoms_like_it_with_itself": 1, "bond_lengths_ang": {"O": [1.76, 1.86, 2.03], "surface O": [1.82, 2.08]}, "height_over_the_clean_face's_outermost_heavy_atom_ang": 0.8, "binding_energy_eV": {"r²SCAN": 463.03, "HSE06": 463.23, "PBEsol": 462.64}, "shifts": [{"from": "the substrate's own line", "eV": {"r²SCAN": -0.47, "HSE06": -0.61, "PBEsol": -0.4}, "initial-state_part_in_r²SCAN_eV": -0.96, "final-state_part_in_r²SCAN_eV": 0.49}, {"from": "free Ti(OiPr)4's Ti bonded to 4 O", "eV": {"r²SCAN": 0.73, "HSE06": 0.76, "PBEsol": 0.66}, "initial-state_part_in_r²SCAN_eV": 1.79, "final-state_part_in_r²SCAN_eV": -1.06}], "in_r²SCAN": {"bader_charge_without_and_with_the_hole_e": [2.27, 2.06], "species'_gain_of_bader_electrons_with_the_hole": 0.52, "correction_for_the_hole's_images_already_included_eV": 2.79}}, {"line": "O 1s", "atom": "O2", "which_is": "O in C6H15O3Ti, bonded to C and Ti, and to Ti of the surface", "atoms_like_it_with_itself": 1, "bond_lengths_ang": {"C": [1.46], "Ti": [2.03], "surface Ti": [1.97]}, "height_over_the_clean_face's_outermost_heavy_atom_ang": 0.4, "binding_energy_eV": {"r²SCAN": 536.74, "HSE06": 536.82, "PBEsol": 536.8}, "shifts": [{"from": "the substrate's own line", "eV": {"r²SCAN": 1.09, "HSE06": 1.07, "PBEsol": 1.11}, "initial-state_part_in_r²SCAN_eV": 0.32, "final-state_part_in_r²SCAN_eV": 0.77}, {"from": "free Ti(OiPr)4's O bonded to C and Ti", "eV": {"r²SCAN": 0.42, "HSE06": 0.49, "PBEsol": 0.36}, "initial-state_part_in_r²SCAN_eV": 1.7, "final-state_part_in_r²SCAN_eV": -1.28}], "in_r²SCAN": {"bader_charge_without_and_with_the_hole_e": [-1.17, -0.73], "species'_gain_of_bader_electrons_with_the_hole": 0.3, "correction_for_the_hole's_images_already_included_eV": 2.71}}, {"line": "C 1s", "atom": "C3", "which_is": "C in C6H15O3Ti, bonded to H, O and 2 C", "atoms_like_it_with_itself": 2, "bond_lengths_ang": {"H": [1.09], "O": [1.46], "C": [1.51, 1.52]}, "height_over_the_clean_face's_outermost_heavy_atom_ang": 1.5, "binding_energy_eV": {"r²SCAN": 291.55, "HSE06": 291.66, "PBEsol": 291.51}, "shifts": [{"from": "free Ti(OiPr)4's C bonded to H, O and 2 C", "eV": {"r²SCAN": -0.2, "HSE06": -0.17, "PBEsol": -0.27}, "initial-state_part_in_r²SCAN_eV": 0.87, "final-state_part_in_r²SCAN_eV": -1.07}], "in_r²SCAN": {"bader_charge_without_and_with_the_hole_e": [0.48, -0.59], "species'_gain_of_bader_electrons_with_the_hole": 0.2, "range_of_the_like_atoms'_initial-state_shifts_from_this_one_eV": [0.0, 0.05], "correction_for_the_hole's_images_already_included_eV": 2.86}}, {"line": "O 1s", "atom": "O4", "which_is": "O in C6H15O3Ti, bonded to H and Ti", "atoms_like_it_with_itself": 1, "bond_lengths_ang": {"H": [0.97], "Ti": [1.86]}, "hydrogen_bonds": ["accepted from O, 1.74 Å from the H", "donated to O, 2.25 Å from the H"], "height_over_the_clean_face's_outermost_heavy_atom_ang": 1.4, "binding_energy_eV": {"r²SCAN": 536.79, "HSE06": 536.82, "PBEsol": 536.78}, "shifts": [{"from": "the substrate's own line", "eV": {"r²SCAN": 1.14, "HSE06": 1.06, "PBEsol": 1.09}, "initial-state_part_in_r²SCAN_eV": -0.23, "final-state_part_in_r²SCAN_eV": 1.37}, {"from": "free H2O's O bonded to 2 H", "eV": {"r²SCAN": -3.11, "HSE06": -3.08, "PBEsol": -3.12}, "initial-state_part_in_r²SCAN_eV": 0.46, "final-state_part_in_r²SCAN_eV": -3.57}], "in_r²SCAN": {"bader_charge_without_and_with_the_hole_e": [-1.22, -0.76], "species'_gain_of_bader_electrons_with_the_hole": 0.24, "correction_for_the_hole's_images_already_included_eV": 2.8}}, {"line": "O 1s", "atom": "O5", "which_is": "O in C6H15O3Ti, bonded to C and Ti", "atoms_like_it_with_itself": 1, "bond_lengths_ang": {"C": [1.42], "Ti": [1.76]}, "height_over_the_clean_face's_outermost_heavy_atom_ang": 2.1, "binding_energy_eV": {"r²SCAN": 536.61, "HSE06": 536.62, "PBEsol": 536.69}, "shifts": [{"from": "the substrate's own line", "eV": {"r²SCAN": 0.96, "HSE06": 0.87, "PBEsol": 1.01}, "initial-state_part_in_r²SCAN_eV": 0.04, "final-state_part_in_r²SCAN_eV": 0.92}, {"from": "free Ti(OiPr)4's O bonded to C and Ti", "eV": {"r²SCAN": 0.29, "HSE06": 0.29, "PBEsol": 0.26}, "initial-state_part_in_r²SCAN_eV": 1.42, "final-state_part_in_r²SCAN_eV": -1.13}], "in_r²SCAN": {"bader_charge_without_and_with_the_hole_e": [-1.12, -0.69], "species'_gain_of_bader_electrons_with_the_hole": 0.26, "correction_for_the_hole's_images_already_included_eV": 2.9}}, {"line": "C 1s", "atom": "C6", "which_is": "C in C6H15O3Ti, bonded to 3 H and C", "atoms_like_it_with_itself": 4, "bond_lengths_ang": {"H": [1.09, 1.09, 1.09], "C": [1.52]}, "height_over_the_clean_face's_outermost_heavy_atom_ang": 2.7, "binding_energy_eV": {"r²SCAN": 289.97, "HSE06": 289.99, "PBEsol": 289.95}, "shifts": [{"from": "free Ti(OiPr)4's C bonded to 3 H and C", "eV": {"r²SCAN": -0.18, "HSE06": -0.18, "PBEsol": -0.21}, "initial-state_part_in_r²SCAN_eV": 0.66, "final-state_part_in_r²SCAN_eV": -0.84}], "in_r²SCAN": {"bader_charge_without_and_with_the_hole_e": [0.06, -1.1], "species'_gain_of_bader_electrons_with_the_hole": 0.11, "range_of_the_like_atoms'_initial-state_shifts_from_this_one_eV": [-0.06, 0.18], "correction_for_the_hole's_images_already_included_eV": 3.06}}, {"line": "O 1s", "atom": "O7", "which_is": "surface O bonded to H and 2 Ti, and to Ti of the species", "atoms_like_it_with_itself": 1, "bond_lengths_ang": {"H": [0.97], "Ti": [2.13, 2.38], "species Ti": [2.08]}, "height_over_the_clean_face's_outermost_heavy_atom_ang": -1.2, "binding_energy_eV": {"r²SCAN": 537.2, "HSE06": 537.32, "PBEsol": 537.1}, "shifts": [{"from": "the substrate's own line", "eV": {"r²SCAN": 1.55, "HSE06": 1.56, "PBEsol": 1.42}, "initial-state_part_in_r²SCAN_eV": 0.39, "final-state_part_in_r²SCAN_eV": 1.16}], "in_r²SCAN": {"bader_charge_without_and_with_the_hole_e": [-1.33, -0.87], "correction_for_the_hole's_images_already_included_eV": 2.55}}, {"line": "Ti 2p3/2", "atom": "Ti8", "which_is": "surface Ti bonded to 5 O, and to O of the species", "atoms_like_it_with_itself": 1, "bond_lengths_ang": {"O": [1.79, 1.93, 1.96, 2.05, 2.13], "species O": [1.97]}, "height_over_the_clean_face's_outermost_heavy_atom_ang": -1.5, "binding_energy_eV": {"r²SCAN": 463.29, "HSE06": 463.62, "PBEsol": 462.82}, "shifts": [{"from": "the substrate's own line", "eV": {"r²SCAN": -0.21, "HSE06": -0.22, "PBEsol": -0.21}, "initial-state_part_in_r²SCAN_eV": -0.28, "final-state_part_in_r²SCAN_eV": 0.07}], "in_r²SCAN": {"bader_charge_without_and_with_the_hole_e": [2.32, 2.1], "correction_for_the_hole's_images_already_included_eV": 2.52}}, {"line": "O 1s", "atom": "O9", "which_is": "surface O bonded to Ti, and to Ti of the species", "atoms_like_it_with_itself": 1, "bond_lengths_ang": {"Ti": [1.8], "species Ti": [1.82]}, "height_over_the_clean_face's_outermost_heavy_atom_ang": 0.3, "binding_energy_eV": {"r²SCAN": 535.43, "HSE06": 535.47, "PBEsol": 535.52}, "shifts": [{"from": "the substrate's own line", "eV": {"r²SCAN": -0.23, "HSE06": -0.28, "PBEsol": -0.17}, "initial-state_part_in_r²SCAN_eV": -0.46, "final-state_part_in_r²SCAN_eV": 0.23}], "in_r²SCAN": {"bader_charge_without_and_with_the_hole_e": [-1.06, -0.69], "correction_for_the_hole's_images_already_included_eV": 2.64}}, {"line": "Ti 2p3/2", "atom": "Ti10", "which_is": "surface Ti bonded to 6 O", "atoms_like_it_with_itself": 1, "bond_lengths_ang": {"O": [1.79, 1.8, 1.95, 2.02, 2.13, 2.38]}, "height_over_the_clean_face's_outermost_heavy_atom_ang": -1.4, "binding_energy_eV": {"r²SCAN": 463.18, "HSE06": 463.43, "PBEsol": 462.75}, "shifts": [{"from": "the substrate's own line", "eV": {"r²SCAN": -0.32, "HSE06": -0.41, "PBEsol": -0.28}, "initial-state_part_in_r²SCAN_eV": -0.53, "final-state_part_in_r²SCAN_eV": 0.21}], "in_r²SCAN": {"bader_charge_without_and_with_the_hole_e": [2.29, 2.1], "correction_for_the_hole's_images_already_included_eV": 2.53}}], "agreement_of_the_functionals": {"shifts_whose_sign_they_agree_on": 14, "shifts_whose_sign_they_disagree_on": 0, "their_mean_span": "0.09 eV, or 12% of the shifts' mean size"}, "clean_face's_top_atoms'_binding_energies_in_r²SCAN_eV": ["O bonded to H and Ti, 0.1 Å deep: 536.17", "O bonded to H and Ti, 0.1 Å deep: 536.97", "Ti bonded to 5 O, 1.7 Å deep: 463.21", "O bonded to 2 Ti, 0.9 Å deep: 535.73", "O bonded to 3 Ti, 1.9 Å deep: 535.79", "O bonded to 3 Ti, 3.5 Å deep: 535.63"], "structure": {"about": "In Å, with z along the outward normal. The atoms with lines are numbered, and the rest of the species and the slab's nearest atoms follow.", "cell_ang": [[11.325, 0.0, 0.0], [0.0, 11.325, 0.0], [0.0, 0.0, 26.0]], "atoms": ["Ti1 0.00 0.00 0.00", "O2 0.01 1.99 -0.39", "C3 -0.03 3.04 0.63", "O4 1.76 0.05 0.58", "O5 -1.23 0.01 1.27", "C6 -2.34 -2.05 1.85", "O7 -0.38 0.18 -2.04", "Ti8 -0.12 2.28 -2.34", "O9 -0.02 -1.75 -0.49", "Ti10 -0.11 -2.17 -2.24", "C -2.32 -0.54 2.00", "C -2.19 -0.10 3.44", "H -2.42 -2.33 0.80", "H -1.42 -2.48 2.26", "H -3.20 -2.46 2.38", "H -3.23 -0.11 1.56", "H -1.27 -0.49 3.88", "H -2.17 0.99 3.51", "H -3.04 -0.46 4.03", "C 0.72 2.61 1.89", "C -1.47 3.41 0.89", "H 0.72 3.46 2.58", "H 1.75 2.35 1.67", "H 0.23 1.77 2.38", "H 0.50 3.89 0.19", "H -1.52 4.18 1.66", "H -1.95 3.78 -0.01", "H -2.03 2.53 1.24", "H 2.27 -0.77 0.49", "H -1.32 0.09 -2.23", "H 2.84 1.08 -0.31", "O -0.18 -3.93 -1.93", "O -0.13 4.03 -1.97", "O 1.75 2.06 -2.78", "O 1.75 -1.96 -2.77", "O -2.01 2.15 -2.81", "O -2.05 -1.88 -2.73", "O -0.13 2.00 -4.37", "O -0.15 -1.88 -4.35", "O 3.95 -1.25 -0.92", "H 3.95 -0.25 -0.95", "H -3.97 0.34 -0.86", "O -3.91 4.08 -1.73", "O 3.62 1.29 -0.89", "O -4.28 -1.21 -0.95", "O -3.82 1.32 -0.91", "Ti 1.74 1.92 -4.77", "Ti -2.02 1.94 -4.76", "Ti 1.72 -1.82 -4.75", "Ti -2.00 -1.80 -4.77", "H -5.22 -1.25 -0.70", "Ti -3.91 2.37 -2.33", "O -3.85 -3.97 -1.75"]}, "run_times": ["the ground state of a slab in VASP, in PBEsol and then r²SCAN, with its answer to a field (150 atoms): 1,588 s on 16 vCPUs (Intel Xeon).", "the ground state of a slab in VASP, in PBEsol and then r²SCAN and then HSE06 (150 atoms): 6,492 s on 16 vCPUs (Intel Xeon).", "a core hole of a slab in VASP, in PBEsol and then r²SCAN, 10 runs (150 atoms): 603 to 1,358 s each on 16 vCPUs (AMD EPYC, Intel Xeon).", "a core hole of a slab in VASP, in PBEsol and then r²SCAN and then HSE06, 10 runs (150 atoms): 2,397 to 4,199 s each on 16 vCPUs (AMD EPYC, Intel Xeon)."]}